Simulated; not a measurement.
{"conductor": "W (bcc)", "space_group": "Im-3m (229)", "shape": "a free-standing wire along [110]", "atoms_in_the_bare_cut's_repeat": "W14", "nominal_diameter_nm_at_r²SCAN's_lattice": 0.8, "series": ["The wires of W (bcc) along [110]", "Conductors' bare wires of about 0.8 nm in diameter"], "about": "The ballistic conductance counts the channels that are open along the current, with the atoms at rest. It's the most that this perfect periodic structure could pass, with ideal contacts, and isn't a resistivity: a real line conducts far less once it's longer than a mean free path, and roughness can scatter its surface's states most.", "method": "Plane-wave PAW DFT in VASP, in r²SCAN, PBEsol, RPBE and PBEsol+SOC, at 450 eV, with the datasets W_sv, about 11 Å of vacuum and no dipole correction. The structure is r²SCAN's, and in PBEsol and RPBE it's scaled evenly to that method's own bulk volume, without being relaxed again. PBEsol+SOC adds spin–orbit coupling to PBEsol's converged potential, without further self-consistency. The self-consistent run, which gives the work function, has a Gaussian smearing of 0.06 eV, and k-points that span 60 Å or more. In its fixed potential we took the bands and their slopes at 45 k-points in r²SCAN, on a mesh that is 3 times as fine near the Fermi level. Our own script then continued each level linearly across its cell of that mesh, found the chemical potential at 300 K, and averaged the number of open channels over the electrons' energies. The bulk's values are calculated likewise, along the same direction. The nominal diameter and cross-section are those of a cylinder that holds the conductor's atoms at the bulk's mean volume for an atom. The excess energy is at 0 K, over as much of the bulk crystal as its atoms make. 1 fΩ m² is 10⁻¹⁵ Ω m², and one quantum is 77.5 µS.", "structure_found_by": "Of the round cuts of about this diameter through the crystal, we took the one that breaks the fewest bonds for its girth, by a count of bonds and not by DFT. It keeps r²SCAN's bulk lattice along its axis, in the shortest repeat. PBEsol relaxed all its atoms, both as cut and from a shaken start with no symmetry. The shaken one ended no lower, to within 6 meV, so r²SCAN then relaxed the other. Longer repeats and other packings weren't searched, so it needn't be the lowest form, and a real wire might reconstruct or break up. r²SCAN's relaxation has 0.1 eV of smearing, and k-points that span 40 Å or more. With those it also tried a start with parallel moments and one with mixed signs. No moment of 0.1 μB stayed that lowers the cell by 3 meV. r²SCAN's final run at that structure had no spin and a conductance along [110] of 0.977 per fΩ m². Another start ended 14 meV lower, with a largest moment of 0.10 μB and a conductance along [110] of 0.72 per fΩ m². On k-points that span 150 Å, a new start gained 11.9 meV at best. We then relaxed it once more, from that other start, with those k-points and the final run's smearing, and with each stage taking the last one's density. It then lay 13 meV below the first of those two states. The results are all at this last structure, where the other methods start from its moments, and take a start from larger ones only if it ends over 3 meV lower. Another magnetic order may be lower still.", "tests": "Our sums gave free electrons' exact conductance within 1% in one, two and three dimensions, but they can miscount at a node or a small gap, usually upwards, unless the mesh there is very fine. Several metals' bulk conductances are within about 1% of those that a second code, our DFT code, gave by another method, and CoSi's and CuAl2's within 3%. A finer mesh moved most tested bulks' by at most about 1%. In six wires, of Cu, Ru, Mo, NiAl, CoSi and NbAs, a cutoff of 600 eV, 5 Å more vacuum or denser k-points in the self-consistent run moved r²SCAN's conductance by at most 1.3%, its excess energy by 0.2% and its work function by 0.09 eV (2%). Two other settings matter more. ", "lab_check": "The conductance hasn't been checked against measurements. The work functions missed our check, on 24 clean faces of ten elements, in films of 1.5 nm or more, against Derry, Kern and Worth's recommended values (as arXiv:1902.07811 quotes them). On average r²SCAN's were 0.28 eV (5.9%) off, PBEsol's 0.20 eV (4.2%) and RPBE's 0.41 eV (8.7%), mostly too low, where our mark was 5%. Their changes between faces were 38 to 43% off, against a mark of 35%, though about 89% had the right sign.", "doubts": ["Some of these results are doubtful; see the notes after them."], "results": {"r²SCAN": {"ballistic_conductance_along": {"[110]": {"in_quanta_of_2e2_over_h": 4.52, "per_area_of_the_cross_section_per_fOhm_m2": 0.702, "the_bulk's_per_fOhm_m2": 0.791, "over_the_bulk's": 0.887, "quanta_with_the_chemical_potential_shifted_by_eV": {"-0.2": 7.34, "-0.1": 6.12, "+0.1": 5.84, "+0.2": 6.1}, "percent_in_the_up_spin": 36, "conductivity_over_the_bulk's_if_all_states_had_one_lifetime": 0.289}}, "density_of_states_at_the_chemical_potential_per_eV_and_atom_of_the_conductor": 0.822, "the_bulk's_density_of_states": 0.37, "work_function_eV": 3.96, "excess_energy_eV_per_atom": 1.966, "excess_energy_per_nominal_surface_J_m2": 3.93, "moments_in_the_atoms'_spheres_muB": {"least": -0.01, "most": 0.1, "sum": 0.72}}, "PBEsol": {"lengths_scaled_by": 0.9949, "ballistic_conductance_along": {"[110]": {"in_quanta_of_2e2_over_h": 6.44, "per_area_of_the_cross_section_per_fOhm_m2": 1.01, "the_bulk's_per_fOhm_m2": 0.907, "over_the_bulk's": 1.12, "quanta_with_the_chemical_potential_shifted_by_eV": {"-0.2": 8.65, "-0.1": 7.2, "+0.1": 4.93, "+0.2": 6.44}, "conductivity_over_the_bulk's_if_all_states_had_one_lifetime": 0.356}}, "density_of_states_at_the_chemical_potential_per_eV_and_atom_of_the_conductor": 1.18, "the_bulk's_density_of_states": 0.442, "work_function_eV": 4.05, "excess_energy_eV_per_atom": 1.989, "excess_energy_per_nominal_surface_J_m2": 4.02, "moments_in_the_atoms'_spheres_muB": "none"}, "RPBE": {"lengths_scaled_by": 1.008, "ballistic_conductance_along": {"[110]": {"in_quanta_of_2e2_over_h": 6.41, "per_area_of_the_cross_section_per_fOhm_m2": 0.981, "the_bulk's_per_fOhm_m2": 0.819, "over_the_bulk's": 1.2, "quanta_with_the_chemical_potential_shifted_by_eV": {"-0.2": 7.8, "-0.1": 6.85, "+0.1": 5.04, "+0.2": 6.18}, "conductivity_over_the_bulk's_if_all_states_had_one_lifetime": 0.361}}, "density_of_states_at_the_chemical_potential_per_eV_and_atom_of_the_conductor": 1.25, "the_bulk's_density_of_states": 0.428, "work_function_eV": 3.83, "excess_energy_eV_per_atom": 1.75, "excess_energy_per_nominal_surface_J_m2": 3.44, "moments_in_the_atoms'_spheres_muB": "none"}, "PBEsol+SOC": {"lengths_scaled_by": 0.9949, "ballistic_conductance_along": {"[110]": {"in_quanta_of_2e2_over_h": 4.07, "per_area_of_the_cross_section_per_fOhm_m2": 0.639, "the_bulk's_per_fOhm_m2": 0.824, "over_the_bulk's": 0.776, "quanta_with_the_chemical_potential_shifted_by_eV": {"-0.2": 4.12, "-0.1": 4.04, "+0.1": 3.53, "+0.2": 4.78}, "conductivity_over_the_bulk's_if_all_states_had_one_lifetime": 0.194}}, "density_of_states_at_the_chemical_potential_per_eV_and_atom_of_the_conductor": 1.07, "the_bulk's_density_of_states": 0.411}}, "agreement_on_the_conductance_per_area": {"[110]": {"range_across_methods_as_percent_of_their_mean": 45, "it_is": "above the bulk's in some methods, and below it in others"}}, "inside_the_wire": {"about": "In r²SCAN. The shares of the conductance along [110] weigh each state by its projections on the atoms' spheres, which favour d orbitals.", "a_bond_joins_atoms_of_the_ideal_cut_within_A": 3.3, "percent_of_the_bulk's_bonds_lost": 37, "mean_change_in_a_bond's_length_percent": -3.5, "widest_distance_across_between_nuclei_A": 7.4, "percent_of_atoms_that_lost_a_bond": 86, "percent_of_the_conductance_on_those": 96}, "structure_in_r²SCAN": {"repeat_A": [[4.487, 0.0, 0.0]], "currents'_directions": {"[110]": [1.0, 0.0, 0.0]}, "atoms_A": [["W", 0.0, 3.965, 8.184], ["W", 2.244, 5.485, 8.184], ["W", 2.244, 3.918, 6.07], ["W", 0.0, 5.532, 6.07], ["W", 2.244, 2.341, 8.184], ["W", 0.0, 7.109, 8.184], ["W", 2.244, 3.918, 10.298], ["W", 0.0, 5.532, 10.298], ["W", 0.0, 2.482, 6.1], ["W", 2.244, 6.968, 6.099], ["W", 0.0, 2.482, 10.268], ["W", 2.244, 6.968, 10.268], ["W", 0.0, 1.039, 8.184], ["W", 2.244, 8.411, 8.184]], "their_moments_muB": [-0.01, -0.01, 0.1, 0.1, 0.0, 0.0, 0.1, 0.1, 0.05, 0.05, 0.05, 0.05, 0.07, 0.07]}, "notes_on_the_results": {"doubts": ["It has moments in r²SCAN, unlike the bulk in these runs. r²SCAN tends to overestimate a metal's moments, so they may be too large or spurious.", "The methods differ by over half on the largest moment, which is part of their spread.", "In r²SCAN two starts ended in different states of the spins, and this is the lowest that we found."]}, "run_times": ["r²SCAN relaxation of a bulk crystal, in VASP, 2 runs (1 atoms): 13 to 32 s each on 16 vCPUs (AMD EPYC, Intel Xeon).", "r²SCAN bands of a bulk crystal, in VASP (1 atoms): 272 s on 16 vCPUs (AMD EPYC).", "PBEsol relaxation of a bulk crystal, in VASP, 2 runs (1 atoms): 5 to 12 s each on 16 vCPUs (AMD EPYC).", "PBEsol bands of a bulk crystal, in VASP (1 atoms): 67 s on 16 vCPUs (Intel Xeon).", "RPBE relaxation of a bulk crystal, in VASP, 2 runs (1 atoms): 11 to 16 s each on 16 vCPUs (AMD EPYC, Intel Xeon).", "RPBE bands of a bulk crystal, in VASP (1 atoms): 48 s on 16 vCPUs (Intel Xeon).", "PBEsol bands with spin–orbit coupling of a bulk crystal, in VASP (1 atoms): 193 s on 16 vCPUs (Intel Xeon).", "PBEsol relaxation of a wire, in VASP, 2 runs (14 atoms): 204 to 299 s each on 32 vCPUs (AMD EPYC).", "r²SCAN relaxation of a wire, in VASP (14 atoms): 272 s on 32 vCPUs (AMD EPYC).", "r²SCAN single point of a wire, in VASP, 7 runs (14 atoms): 323 to 3,150 s each on 32 vCPUs (AMD EPYC, Intel Xeon).", "r²SCAN bands of a wire, in VASP, 2 runs (14 atoms): 1,227 to 6,269 s each on 32 vCPUs (AMD EPYC, Intel Xeon).", "r²SCAN single point of a bulk crystal, in VASP (1 atoms): 56 s on 16 vCPUs (AMD EPYC).", "PBEsol bands of a wire, in VASP, 2 runs (14 atoms): 675 to 939 s each on 32 vCPUs (AMD EPYC, Intel Xeon).", "PBEsol single point of a bulk crystal, in VASP (1 atoms): 30 s on 16 vCPUs (Intel Xeon).", "RPBE bands of a wire, in VASP, 2 runs (14 atoms): 391 to 1,301 s each on 32 vCPUs (AMD EPYC, Intel Xeon).", "RPBE single point of a bulk crystal, in VASP (1 atoms): 32 s on 16 vCPUs (AMD EPYC).", "PBEsol bands with spin–orbit coupling of a wire, in VASP, 2 runs (14 atoms): 1,917 to 3,388 s each on 32 vCPUs (AMD EPYC).", "r²SCAN relaxation and then bands of a wire, in VASP (14 atoms): 7,552 s on 32 vCPUs (Intel Xeon).", "PBEsol single point of a wire, in VASP (14 atoms): 175 s on 32 vCPUs (AMD EPYC).", "RPBE single point of a wire, in VASP (14 atoms): 429 s on 32 vCPUs (AMD EPYC)."]}